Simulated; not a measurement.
{"material": "amorphous Sb₁₉Ge₁₈Te₆₃", "nominal_atomic_percent": {"Ge": 18.0, "Sb": 19.0, "Te": 63.0}, "how_its_cells_were_made": "A learned potential (a NEP) cooled 6 melts of about 100 atoms (starting temperature 1200 K) at 0.7 to 2.1 K/ps, under 0.3 GPa, and another, PET-MAD, annealed them. VASP, in r²SCAN+rVV10 without spin, then relaxed each glass's atoms and volume at 0 K. The melts were cooled under a load, which was chosen to bring six trial glasses near their measured densities. So fast a quench leaves more disorder than a real glass has, and the composition may really crystallise or unmix.", "remarks": ["Some of these results are doubtful; see the notes after them."], "cell": "Number 5 of 5. One cell's values scatter about the glass's.", "atoms_in_the_cell": {"Ge": 18, "Sb": 20, "Te": 64}, "structure": {"method": "A learned potential's quench, last relaxed in r²SCAN+rVV10 by our DFT code.", "cubic_cell_side_angstrom": 15.194, "positions_angstrom": {"Ge": [[13.16, 5.69, 14.12], [14.83, 13.33, 13.28], [4.03, 13.33, 6.74], [3.81, 13.28, 13.29], [11.89, 13.26, 10.78], [7.49, 3.14, 0.9], [13.8, 9.71, 0.85], [0.01, 10.04, 4.16], [11.33, 2.97, 1.38], [6.64, 0.87, 6.39], [14.74, 7.71, 11.59], [13.82, 6.32, 3.6], [1.89, 5.08, 12.95], [0.47, 2.08, 0.04], [6.68, 15.09, 1.47], [6.83, 2.86, 7.84], [4.27, 2.34, 14.13], [2.26, 1.67, 6.85]], "Sb": [[14.86, 1.82, 3.81], [11.01, 7.96, 10.6], [11.9, 9.32, 5.69], [8.47, 9.28, 3.31], [4.97, 6.79, 14.81], [8.32, 6.53, 8.05], [4.88, 5.11, 5.34], [13.47, 1.79, 7.8], [4.01, 8.8, 2.97], [15.02, 5.32, 5.94], [0.68, 12.94, 9.08], [7.44, 8.49, 11.79], [9.93, 1.22, 9.18], [7.4, 12.94, 11.59], [1.45, 1.67, 11.2], [6.31, 10.99, 0.06], [3.01, 8.9, 11.4], [9.46, 5.68, 14.29], [10.19, 13.74, 1.58], [14.72, 13.69, 2.0]], "Te": [[2.95, 14.75, 8.8], [15.14, 9.1, 6.54], [0.6, 11.7, 0.2], [11.88, 3.05, 9.88], [1.6, 12.02, 11.57], [5.13, 6.94, 11.43], [12.84, 12.72, 6.86], [0.31, 8.07, 2.39], [1.68, 0.46, 2.11], [10.08, 10.8, 1.43], [7.96, 13.88, 3.45], [6.45, 4.15, 13.92], [9.2, 4.72, 2.1], [0.34, 7.41, 14.05], [11.12, 7.1, 7.82], [0.58, 3.27, 8.49], [11.02, 11.87, 8.72], [7.22, 14.38, 8.28], [12.91, 5.94, 11.09], [14.02, 14.78, 10.4], [11.42, 7.7, 14.65], [1.65, 3.76, 4.4], [5.56, 2.12, 2.33], [13.68, 9.91, 10.54], [3.81, 3.17, 11.53], [10.1, 14.92, 11.7], [0.33, 15.18, 5.88], [11.17, 3.37, 13.88], [7.47, 8.09, 14.82], [10.89, 14.67, 6.01], [5.44, 10.94, 12.5], [5.2, 8.56, 7.48], [4.81, 4.41, 8.11], [5.51, 14.96, 12.1], [6.06, 10.74, 3.46], [12.44, 11.38, 12.58], [13.06, 14.93, 0.09], [12.94, 10.95, 3.24], [8.96, 5.97, 11.29], [8.62, 0.95, 15.15], [2.93, 7.03, 5.91], [4.73, 13.47, 0.77], [14.9, 3.45, 12.55], [2.02, 11.69, 3.62], [12.8, 3.55, 5.58], [9.38, 10.66, 5.55], [3.62, 9.43, 0.19], [7.59, 2.3, 10.28], [2.4, 11.29, 6.4], [5.65, 6.52, 2.45], [1.79, 0.18, 13.69], [11.95, 15.09, 3.48], [8.7, 12.32, 14.0], [1.37, 7.16, 9.86], [9.08, 3.57, 6.75], [7.72, 9.21, 8.81], [6.36, 12.16, 6.97], [3.88, 10.42, 9.18], [7.15, 6.95, 5.48], [13.67, 4.6, 1.58], [2.48, 4.03, 0.23], [4.57, 0.05, 4.99], [8.68, 1.41, 4.76], [11.35, 7.19, 3.88]]}}, "density": {"method": "The volume that VASP's r²SCAN+rVV10 gave after the learned potential's quench.", "known_error": "It was about 4% under the measured density in 32 chalcogenide glasses and films.", "g_per_cm3": 5.64}, "thermal_conductivity": {"method": "Calculated by the harmonic theory of Allen and Feldman, in r²SCAN+rVV10 without spin, by our plane-wave PAW DFT code. That relaxed the cell's atoms again at its volume, to 0.003 eV/Å, and found its force constants by perturbation theory, at 300 eV and Γ. They were interpolated to 4×4×4 wavevectors, with the long-ranged forces of the Born charges. A mode's diffusivity sums its couplings to the others by the heat flux, and we gave that sum's delta function a Gaussian's standard deviation of 0.27 meV, which is four spacings of the lower half of the modes. The modes have Bose–Einstein statistics, and the structure is frozen at every temperature. Anharmonicity, the long free paths of sound waves, any electrons' heat and a film's interfaces are left out.", "known_error": "It usually reads low, and it failed its check on changes. For about 35 chalcogenide glasses and films at room temperature, it gave a median of about 0.75 of the measured value, and 0.6 to 1.15 for eight in ten. Most bulk selenides read about 0.7, as did Ge₂Sb₂Te₅, the best-measured film, while one laboratory's films and two Te-rich glasses mostly read high. It followed the changes among bulk Ge–Ga–Se glasses, but among like tellurides it did worse than assuming none. Other temperatures are unchecked, and many such glasses soften or crystallise below 600 K.", "at_300_k_w_per_m_k": 0.152, "along_x_y_and_z_at_300_k_w_per_m_k": [0.155, 0.155, 0.147], "by_temperature_w_per_m_k": {"100 K": 0.143, "150 K": 0.148, "200 K": 0.151, "250 K": 0.152, "300 K": 0.152, "400 K": 0.153, "500 K": 0.153, "600 K": 0.153}}, "dielectric_response": {"method": "Perturbation theory in r²SCAN+rVV10 by our DFT code, on one shifted k-point, with the ions' part from the harmonic modes at Γ. One soft mode can dominate that part in a cell.", "known_error": "These weren't checked against measurements, and defect levels in a quenched cell's gap can inflate them. In 99 chalcogenide cells the electronic constant was a median 6% above that of a method in VASP, and the static one 9%. In this cell, the program warned that the k-points may be too few for this response.", "electronic_dielectric_constant": 19.0, "static_dielectric_constant": 42.0, "mean_born_charges_e": {"Ge": 2.47, "Sb": 3.68, "Te": -1.85}}, "notes_on_the_results": {"remarks": ["4 of the 6 melts showed Bragg peaks at first, and ended amorphous only when cooled again, faster.", "1 of the 6 melts ended with crystallites or stacked layers, and is left out."]}, "run_times": ["r²SCAN+rVV10 relaxation, perturbation theory with a field and Allen–Feldman sums in our DFT code (102 atoms): 3,097 s on 16 vCPUs (AMD EPYC)."]}